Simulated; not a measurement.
{"formula": "CaLaAgSe3", "space_group": "Cmcm", "property": "orbital make-up of the electronic states", "method": {"name": "r²SCAN+rVV10, with Löwdin's projections of the states", "program": "our DFT code", "known_error": "In our tests on 61 crystals, our DFT code and VASP agreed within 0.05 eV on a centre and 1 point on a share nine times in ten, but another choice of orbitals often changes a share by 10 to 60% of itself, and typically moves a centre by 0.1 eV, or by 0.3 for an early metal's d and 0.7 for a metal's p."}, "notes": ["Our DFT code projects the states on free atoms' orbitals, made orthogonal by Löwdin's method, and our own script averages over energy, so counts and shares are approximate.", "A shell's centre is the mean energy of the middle 80% of its filled states, over all its element's atoms, and its marks are the means around their 10% and 90% points. Its count includes its share of the bonds, so a formally empty shell has one too.", "Energies are from the valence-band top, and states are counted down to −12 eV, or −17 for La 5d and Se 4p. A shell may have gaps between its marks, so its centre is a mean and needn't be a level. Weight in a distant band can pull a mark far out, and the centre too.", "The shares of the highest filled and the lowest empty state are means over any states that are degenerate with them. Those within 0.3 eV can differ, since a flatter band nearby can outweigh that state.", "The rest of the states lies in shells that aren't named, such as most elements' outer s, or in no orbital, as between the atoms. Most metals' empty p shells aren't projected on, so their neighbours' counts and shares take in part of that weight.", "The empty d shell of Ca is projected on for the shares, and not for the counts.", "The d shells of Ca and La are wide enough to take in part of the neighbours' states, so their weight in the filled states can be too high.", "The f shell of La is empty in the free atom, so its count is mixed in from other states, and its weight in the filled states depends much on the projection.", "r²SCAN puts the empty f levels of La too low, so their share of the lowest empty states can be too high.", "These states are calculated without spin–orbit coupling, which would split Se 4p.", "The remaining notes are on the crystal's structure and ground state.", "r²SCAN+rVV10 puts Cu's and Ag's filled d levels too high, so such a compound's gap is typically 0.6 to 1.1 eV too narrow, and can close."], "structure": {"cell": {"a": 4.165, "b": 13.494, "c": 11.115}, "sites": [["Ag", "4c", 0, 0.4792, 0.25], ["Ca", "4c", 0, 0.7593, 0.25], ["La", "4a", 0, 0, 0], ["Se", "4c", 0, 0.101, 0.25], ["Se", "8f", 0, 0.3515, 0.0736]], "relaxed_in": "r²SCAN+rVV10", "starting_structure": "a calculated one from the Alexandria database"}, "values": {"filled_shells": {"Ag 4d": {"electrons_per_atom": 9.8, "centre_eV": -3.97, "lower_mark_eV": -4.6, "upper_mark_eV": -1.7}, "La 5d": {"electrons_per_atom": 1.9, "centre_eV": null, "lower_mark_eV": null, "upper_mark_eV": -0.9}, "La 4f": {"electrons_per_atom": 0.2, "centre_eV": -1.23, "lower_mark_eV": -3.5, "upper_mark_eV": -0.4}, "Se 4p": {"electrons_per_atom": 4.9, "centre_eV": -2.09, "lower_mark_eV": -4.2, "upper_mark_eV": -0.6}}, "shares_within_0.3_eV_of_the_valence_band_top_percent": {"Se 4p": 74, "Ag 4d": 13, "La 4f": 5, "La 5d": 4, "Ca 3d": 2, "the rest": 3}, "shares_within_0.3_eV_of_the_conduction_band_bottom_percent": {"La 5d": 63, "Ca 3d": 17, "Se 4p": 8, "La 4f": 3, "Ag 4d": 2, "the rest": 6}, "shares_of_the_highest_filled_state_percent": {"Se 4p": 75, "Ag 4d": 13, "La 4f": 7, "Ca 3d": 1, "the rest": 3}, "shares_of_the_lowest_empty_state_percent": {"La 5d": 64, "Ca 3d": 18, "Se 4p": 8, "Ag 4d": 3, "the rest": 6}}, "ground_state": {"method": "r²SCAN+rVV10", "program": "our DFT code", "energy_above_hull_meV_per_atom": 83, "magnetic_order": "none"}, "notes_on_the_results": {"notes": ["Part of La 5d lies far down, among the s bands, which pull its lower mark down to −10.6 eV, and can pull its centre too, which comes out at −3.02 eV, so neither is given as a value."]}, "run_times": {"this_property": ["Our DFT code, r²SCAN+rVV10 single point with density of states, 2 runs (12 atoms, 147 k-points, 980-point k-mesh for the density of states): 37 to 46 s each on 16 vCPUs (AMD EPYC).", "Of these, the runs added for the analysis of the shells (methods run: r²SCAN+rVV10) used 12 vCPU-minutes.", "Of these, the runs added for the analysis of the band edges (methods run: r²SCAN+rVV10) used 9.9 vCPU-minutes.", "A calculation may also rest on runs that weren't added for it."]}}